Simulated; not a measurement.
{"formula": "NaUZrSe4", "space_group": "Imma", "property": "magnetic ground state among collinear orders", "method": {"name": "r²SCAN+rVV10", "program": "dft", "known_error": "On compounds of Ce, Yb and the actinides in our tests, it told rightly whether a magnet has a net moment or is an antiferromagnet in 29 of 41, and gave moments to 30 of 43 that have no magnetic order. Its competing phases and elements may have used any of our builds. Put on one zero, their energies agreed within 0.13 meV per atom in nine of ten, but about one magnetic run in fifty ended in another state."}, "notes": ["The moments are spins alone, and a site's is that within a sphere whose radius is about 0.4 of its atom's shortest bond.", "A label such as Se2 counts that element's sites, in the structure's order.", "The values with spin–orbit coupling rest on a further run, with no atom moved and the spins started along c. All the others leave it out. A small change in an actinide's spin doesn't show that the coupling matters little.", "The polarisation is averaged over about 0.1 eV.", "A partly filled 5f shell has several states in r²SCAN, and a calculation can end in one that is up to 0.1 eV per atom above the lowest, with another gap and another ranking of the magnetic orders.", "The moments on uranium are the spins alone, without the orbital moment, which opposes the spin and is usually as large or larger. The real moments on uranium, and their order, may be quite different, or they may vanish.", "r²SCAN+rVV10 can give a metal moments that are too large, or that the real one lacks, and can choose the wrong order."], "caution": "Some of these results are doubtful; see the notes after them.", "structure": {"cell": {"a": 7.943, "b": 8.685, "c": 11.562}, "sites": [["Na", "4e", 0, 0.25, 0.6428], ["U", "4a", 0, 0, 0], ["Zr", "4c", 0.25, 0.25, 0.25], ["Se", "8h", 0, 0.036, 0.2497], ["Se", "8i", 0.2399, 0.25, 0.0161]], "relaxed_in": "r²SCAN+rVV10", "starting_structure": "a calculated one from the Alexandria database"}, "values": {"magnetic_order": "ferromagnetic", "kind_of_order_is_decided_in_this_method": false, "net_moment_μB_per_formula_unit": 2.99, "magnetisation_T": 0.17, "site_moments_μB": {"U": 2.45, "Zr": 0.2, "Se2": -0.04}, "spin_polarisation_at_fermi_level_percent": 83, "with_spin_orbit": {"sizes_of_spin_moments_μB": {"U": 2.3, "Zr": 0.21}, "net_spin_moment_μB_per_formula_unit": 2.86}, "without_it_on_the_same_k_points": {"sizes_of_spin_moments_μB": {"U": 2.45, "Zr": 0.19}, "net_spin_moment_μB_per_formula_unit": 2.98}, "list_of_orders_from_another_structure_or_filling": [{"order": "spins opposed in none of the U–U pairs at 4.31 Å and half at 7.05 Å", "energy_meV_per_magnetic_atom": -12.5}, {"order": "parallel spins", "energy_meV_per_magnetic_atom": 0}, {"order": "spins opposed in none of the U–U pairs at 4.31 Å and all at 7.05 Å", "energy_meV_per_magnetic_atom": 3.3}, {"order": "spins opposed in half of the U–U pairs at 4.31 Å and half at 7.05 Å", "energy_meV_per_magnetic_atom": 13.0}, {"order": "spins opposed in all of the U–U pairs at 4.31 Å and all at 7.05 Å", "energy_meV_per_magnetic_atom": 15.0}]}, "ground_state": {"method": "r²SCAN+rVV10", "program": "dft", "energy_above_hull_meV_per_atom": 66}, "notes_on_the_results": {"notes": ["By their coarse meshes of k-points, the list's energies can be several meV off.", "The runs in the list of orders had another structure, spin state or filling of the orbitals than the ground state, so their energies don't measure the coupling of its spins.", "The magnetic order is undecided, since an order that lay near or below parallel spins in rougher runs has no final run on this structure. The values are for the lowest that has one.", "This is the lowest state found from eight collinear starts. The list's distances and energies, per U, are from rougher runs with fewer k-points, on the structure to which parallel spins first relaxed. With the two compared states relaxed and with the full k-points, the best other state lies 7.9 meV per U higher. The list leaves out further states, from +19.1 up.", "Parallel spins gain 21 meV per U by a distortion that changes the crystal's symmetry, to which an opposed order led. Much of that gain may come from another filling of the f orbitals, and not from the atoms' moves.", "Another order, which lay 3.3 meV per U above parallel spins in the rougher runs, has no final run on this state's structure. So their lead may be smaller.", "It isn't a half-metal: the minority spin has a gap of 1.75 eV, but the Fermi level lies 0.07 eV above it. r²SCAN puts the filled 5f levels of uranium too high and the empty ones too low, which can close a gap, and then makes its magnetic order and spin polarisation unreliable.", "Spin–orbit coupling takes the ground state's density of states at the Fermi level from 0.25 to 0.30 per eV per atom."]}}